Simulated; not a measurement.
{"material": "amorphous SiO₂/largely crystalline HfO₂ with an oxide layer of 75% Al and 25% Ag", "family": "dipole layers between amorphous silica and largely crystalline hafnia", "design": {"dopant": "Al", "codopant": "Ag", "share": 25}, "added_cations_1e14_per_cm2": {"Ag": 1.81, "Al": 5.44}, "method": "Learned potentials made this structure. NEP89 quenched the two films, and PET-MAD relaxed them, and then, with every mass set to 25 u, melted the middle of the stack at 5000 K, held it at 3200 K for 4.5 ps, cooled it to 1400 K in 9 ps and then to 100 K, and relaxed it. r²SCAN at 500 eV (PAW, Γ point, dipole correction) then relaxed it for up to 12 steps, towards 0.12 eV/Å. Atoms tagged 0 stayed where the potentials put them, and those tagged 2 moved as one body. The undoped stacks' and crystalline oxides' values were calculated beforehand in the DFT code, with the same PAW files. A threshold shift is the vacuum step of a blank, which is the same stack with a layer of HfO₂, less this stack's.", "check_against_measurements": "This method missed its check: for six elements, differences between mean shifts were 0.32 V off, where 0.25 was allowed and predicting no change gives 0.44. That supports a large change's direction, and not its size. The other quantities are unchecked. No measured shift was compared for Ag. Measured with Al alone, in other stacks: +40 mV for each 10¹⁴/cm² (Suarez-Segovia et al., IEEE Electron Device Letters), and +0.12 V for 0.56 nm of its oxide (Zheng et al., IEEE Transactions on Electron Devices, 2022).", "limits": "There is no silicon channel, gate metal or fixed charge, and the layer was put at the interface by hand. The potentials have no explicit long-range electrostatics. PET-MAD's energies favour large dipoles more than r²SCAN's do, so it probably exaggerates differences between layers. The slab's free faces can set its gap. The melt's height is fixed by an assumed volume for each oxide, which the added thickness mostly repeats.", "note": "This is one small glass. Its step scatters from glass to glass by 0.6 to 1.2 V, depending on the layer, so only the mean of many is a prediction. A state's shares are as the DFT code divides it among the atoms, and another division would give other shares.", "zero_of_the_shifts": "The blank only adds HfO₂ to HfO₂, which should shift nothing, yet its vacuum step lies 0.26 ± 0.05 V from that of the stack with no layer, for an unknown cause. So the zero of these shifts is unsure by about that much, and those from the blank were mostly more negative than the measured ones.", "threshold_shift_of_all_cells_V": {"mean": -0.353, "standard_error": 0.078, "cells": 125, "mean_from_the_stack_with_no_layer": -0.095}, "r2SCAN": {"vacuum_step_hafnia_less_silica_eV": -0.945, "slab_gap_eV": 3.678, "highest_filled_state_shares": {"O": 0.94, "Si": 0.0, "Hf": 0.05, "Al": 0.0, "Ag": 0.0}, "lowest_empty_state_shares": {"O": 0.5, "Si": 0.04, "Hf": 0.08, "Al": 0.04, "Ag": 0.34}, "threshold_shift_V": -0.331, "largest_force_left_eV_per_angstrom": 0.094, "dopants": {"Ag": {"effective_coordination_number": 4.4, "oxygen_bond_angstrom": 2.487, "share_of_its_oxygens_on_Si": 0.89, "share_of_its_oxygens_on_Hf": 0.11}, "Al": {"effective_coordination_number": 3.86, "oxygen_bond_angstrom": 1.769, "share_of_its_oxygens_on_Si": 0.62, "share_of_its_oxygens_on_Hf": 0.43}}, "Si_O_Si_bridges": 41, "oxygens_on_one_Si": 14, "O_O_bonds": 0}, "structure_from_the_learned_potentials": {"cell_angstrom": [10.5, 10.5, 28.0], "elements": "O O O O O O Si O Si Si Si O O O O O Si Si Si O O O O O O Si Si Si O O O Si O O O O Si O O O O Si O O O O Si Si O O Si Si O O Si O O O O O Si Si Si Si O O O Si O O O Si O O Hf O O Hf Hf Hf O O O Hf O O O O Hf O O O Hf O O Hf O O O O Hf O Hf O O Hf O O O O O O Hf Hf Hf O Hf Hf O O O Hf Hf O Hf O O O Hf O Hf O O O O O O O O Hf Hf O O Hf O O Al O Al Al O O O O O O Al Al O Al Ag Ag", "tags": "010001100100101110101101100111011110100001101111011100001100000110101010222211121121122122122121222111221222211122111111122211121211212121222211111111111111111111", "positions_angstrom": [[2.609, 7.785, 8.107], [4.07, 6.788, 13.367], [5.663, 5.964, 8.324], [4.306, 8.141, 6.159], [8.296, 1.01, 5.995], [6.744, 6.945, 11.973], [10.358, 2.939, 13.604], [8.242, 5.737, 7.319], [5.286, 4.387, 8.258], [8.437, 3.324, 11.069], [10.488, 8.053, 6.273], [6.395, 3.799, 7.248], [3.23, 3.397, 11.129], [2.153, 3.563, 5.539], [5.335, 3.719, 9.727], [1.286, 9.799, 9.27], [1.892, 4.12, 11.615], [8.825, 5.439, 5.832], [1.279, 8.185, 8.945], [3.838, 4.085, 7.596], [4.737, 1.247, 10.079], [1.81, 5.627, 12.433], [0.274, 1.742, 5.829], [7.445, 4.586, 11.038], [7.927, 10.152, 12.391], [6.728, 1.001, 6.326], [0.624, 3.317, 6.073], [1.072, 8.49, 14.177], [7.792, 6.853, 9.587], [9.586, 0.159, 10.521], [6.477, 1.127, 7.953], [5.689, 0.3, 9.103], [9.212, 3.347, 12.511], [7.65, 1.917, 10.967], [5.259, 2.718, 12.369], [6.797, 8.0, 7.343], [0.385, 3.38, 9.212], [1.538, 8.068, 5.755], [9.853, 0.628, 8.023], [2.889, 5.972, 6.084], [6.051, 10.086, 5.902], [2.733, 6.096, 13.89], [0.964, 1.884, 9.608], [4.785, 4.361, 5.179], [0.011, 7.966, 13.09], [1.104, 4.436, 10.235], [4.692, 2.727, 10.829], [0.182, 0.462, 9.372], [9.567, 6.902, 5.535], [9.349, 3.406, 9.711], [8.013, 0.321, 10.964], [7.8, 6.186, 11.064], [9.976, 4.324, 5.503], [4.895, 9.647, 8.223], [7.15, 6.618, 8.136], [6.222, 2.207, 5.342], [1.954, 0.183, 17.332], [1.161, 7.448, 10.34], [7.487, 4.775, 5.07], [0.604, 3.731, 7.627], [3.409, 4.463, 6.062], [5.507, 8.925, 6.905], [6.265, 3.812, 5.628], [4.853, 1.942, 13.768], [6.876, 10.15, 10.007], [0.049, 7.833, 7.924], [1.225, 3.068, 12.66], [2.859, 7.511, 6.523], [5.619, 0.33, 17.243], [9.984, 9.557, 5.924], [8.95, 9.689, 17.662], [9.77, 0.587, 6.416], [8.915, 3.524, 20.916], [1.922, 8.775, 20.923], [7.166, 10.188, 21.402], [3.666, 1.129, 22.93], [1.724, 5.281, 17.118], [3.766, 9.519, 17.473], [1.898, 1.726, 18.58], [5.417, 2.276, 22.504], [6.2, 1.142, 14.251], [7.684, 6.952, 17.158], [3.671, 8.82, 22.882], [0.483, 9.205, 17.691], [3.853, 0.756, 13.336], [1.918, 6.053, 21.114], [7.168, 6.379, 22.926], [9.21, 4.864, 17.087], [7.167, 4.938, 21.4], [1.918, 3.525, 20.919], [0.247, 10.423, 19.265], [5.42, 3.522, 20.918], [3.667, 10.188, 21.405], [7.203, 2.19, 18.154], [8.917, 8.773, 20.92], [7.136, 1.547, 16.148], [0.169, 6.379, 22.928], [5.416, 0.801, 21.116], [7.168, 1.13, 22.926], [10.415, 3.997, 14.828], [7.143, 5.186, 16.193], [7.976, 10.241, 15.152], [8.916, 2.276, 22.501], [3.669, 3.571, 22.876], [7.114, 5.006, 19.211], [1.92, 7.524, 22.506], [1.918, 0.803, 21.115], [0.167, 1.131, 22.928], [3.669, 6.377, 22.926], [3.768, 9.339, 15.604], [7.26, 3.35, 15.498], [3.776, 0.22, 19.251], [0.167, 10.19, 21.404], [3.668, 4.938, 21.4], [8.87, 6.073, 18.765], [10.394, 7.452, 18.414], [5.433, 1.485, 18.967], [3.473, 3.893, 16.469], [7.111, 10.466, 19.348], [5.594, 8.932, 13.626], [1.672, 2.879, 16.841], [5.418, 7.525, 22.502], [1.918, 2.276, 22.504], [0.167, 8.821, 22.879], [5.534, 6.253, 18.837], [3.646, 5.661, 19.278], [5.19, 8.082, 17.937], [8.917, 0.8, 21.114], [1.736, 6.338, 18.776], [5.416, 8.773, 20.917], [7.144, 8.804, 18.073], [7.263, 7.488, 19.477], [5.418, 6.05, 21.111], [0.035, 2.38, 18.797], [7.165, 8.822, 22.876], [2.298, 8.151, 17.969], [7.168, 3.572, 22.878], [3.887, 2.639, 18.221], [0.164, 3.572, 22.875], [0.167, 4.94, 21.401], [8.918, 7.525, 22.505], [8.918, 6.052, 21.114], [0.157, 5.182, 19.36], [9.017, 1.14, 18.689], [2.229, 9.278, 13.368], [10.264, 1.387, 14.034], [0.392, 6.911, 11.746], [5.257, 5.111, 17.063], [5.793, 7.126, 13.394], [9.655, 0.293, 15.256], [4.415, 2.694, 15.146], [9.342, 6.178, 11.596], [9.181, 1.432, 16.586], [1.766, 7.111, 14.729], [0.297, 9.352, 15.409], [2.976, 4.796, 14.748], [3.893, 9.593, 13.928], [0.327, 4.153, 16.598], [6.744, 6.214, 14.586], [6.924, 10.095, 13.75], [1.685, 0.718, 12.221], [8.972, 5.844, 13.942]]}, "structure_after_r2SCAN": {"cell_angstrom": [10.5, 10.5, 28.0], "elements": "O O O O O O Si O Si Si Si O O O O O Si Si Si O O O O O O Si Si Si O O O Si O O O O Si O O O O Si O O O O Si Si O O Si Si O O Si O O O O O Si Si Si Si O O O Si O O O Si O O Hf O O Hf Hf Hf O O O Hf O O O O Hf O O O Hf O O Hf O O O O Hf O Hf O O Hf O O O O O O Hf Hf Hf O Hf Hf O O O Hf Hf O Hf O O O Hf O Hf O O O O O O O O Hf Hf O O Hf O O Al O Al Al O O O O O O Al Al O Al Ag Ag", "tags": "010001100100101110101101100111011110100001101111011100001100000110101010222211121121122122122121222111221222211122111111122211121211212121222211111111111111111111", "positions_angstrom": [[2.609, 7.785, 8.107], [4.201, 6.546, 13.205], [5.663, 5.964, 8.324], [4.306, 8.141, 6.159], [8.296, 1.01, 5.995], [6.886, 6.826, 11.913], [10.445, 2.692, 13.479], [8.242, 5.737, 7.319], [5.286, 4.387, 8.258], [8.473, 3.187, 11.03], [10.488, 8.053, 6.273], [6.395, 3.799, 7.248], [3.292, 3.288, 11.05], [2.153, 3.563, 5.539], [5.379, 3.672, 9.696], [1.328, 9.77, 9.246], [1.948, 3.96, 11.546], [8.825, 5.439, 5.832], [1.285, 8.159, 8.941], [3.838, 4.085, 7.596], [4.801, 1.172, 10.078], [1.896, 5.443, 12.367], [0.274, 1.742, 5.829], [7.498, 4.46, 10.972], [8.039, 9.938, 12.266], [6.728, 1.001, 6.326], [0.624, 3.317, 6.073], [1.242, 8.257, 14.023], [7.851, 6.796, 9.559], [9.662, 0.133, 10.488], [6.477, 1.127, 7.953], [5.738, 0.254, 9.09], [9.27, 3.187, 12.454], [7.667, 1.788, 10.945], [5.331, 2.633, 12.32], [6.797, 8.0, 7.343], [0.416, 3.315, 9.186], [1.538, 8.068, 5.755], [9.853, 0.628, 8.023], [2.889, 5.972, 6.084], [6.051, 10.086, 5.902], [2.884, 5.863, 13.78], [1.052, 1.839, 9.534], [4.785, 4.361, 5.179], [0.107, 7.704, 13.035], [1.141, 4.363, 10.2], [4.763, 2.657, 10.79], [0.236, 0.44, 9.333], [9.567, 6.902, 5.535], [9.384, 3.262, 9.675], [8.08, 0.206, 10.894], [7.904, 6.048, 10.995], [9.976, 4.324, 5.503], [4.895, 9.647, 8.223], [7.15, 6.618, 8.136], [6.222, 2.207, 5.342], [2.195, -0.078, 17.107], [1.206, 7.387, 10.31], [7.487, 4.775, 5.07], [0.604, 3.731, 7.627], [3.409, 4.463, 6.062], [5.507, 8.925, 6.905], [6.265, 3.812, 5.628], [4.984, 1.732, 13.646], [6.949, 10.055, 9.916], [0.049, 7.833, 7.924], [1.283, 2.84, 12.506], [2.859, 7.511, 6.523], [5.789, 0.084, 16.985], [9.984, 9.557, 5.924], [9.226, 9.45, 17.383], [9.77, 0.587, 6.416], [9.148, 3.175, 20.635], [2.155, 8.426, 20.642], [7.398, 9.84, 21.12], [3.898, 0.78, 22.649], [1.934, 5.024, 16.904], [3.998, 9.246, 17.215], [2.11, 1.425, 18.391], [5.65, 1.927, 22.223], [6.345, 0.912, 14.048], [8.008, 6.72, 16.861], [3.903, 8.471, 22.6], [0.747, 8.937, 17.449], [3.972, 0.566, 13.173], [2.151, 5.704, 20.832], [7.401, 6.03, 22.644], [9.412, 4.574, 16.902], [7.4, 4.589, 21.119], [2.15, 3.176, 20.638], [0.489, 10.148, 19.014], [5.653, 3.173, 20.636], [3.899, 9.839, 21.123], [7.379, 1.928, 17.942], [9.15, 8.424, 20.638], [7.286, 1.329, 15.94], [0.401, 6.03, 22.646], [5.648, 0.452, 20.834], [7.4, 0.781, 22.645], [10.591, 3.728, 14.703], [7.34, 4.923, 16.017], [8.085, 9.946, 15.012], [9.149, 1.927, 22.22], [3.901, 3.222, 22.594], [7.332, 4.77, 18.929], [2.152, 7.175, 22.224], [2.15, 0.454, 20.834], [0.399, 0.782, 22.647], [3.902, 6.028, 22.645], [3.857, 9.061, 15.356], [7.423, 3.12, 15.263], [3.998, -0.096, 19.014], [0.4, 9.841, 21.123], [3.9, 4.589, 21.118], [9.119, 5.831, 18.52], [10.648, 7.191, 18.191], [5.633, 1.197, 18.749], [3.655, 3.671, 16.342], [7.346, 10.16, 19.062], [5.691, 8.717, 13.474], [1.885, 2.615, 16.677], [5.651, 7.176, 22.22], [2.15, 1.927, 22.222], [0.399, 8.472, 22.598], [5.748, 6.03, 18.613], [3.869, 5.371, 19.016], [5.447, 7.816, 17.614], [9.15, 0.451, 20.832], [1.965, 6.086, 18.557], [5.648, 8.424, 20.635], [7.402, 8.535, 17.732], [7.498, 7.252, 19.167], [5.651, 5.701, 20.83], [0.239, 2.088, 18.553], [7.397, 8.473, 22.595], [2.552, 7.877, 17.732], [7.4, 3.224, 22.596], [4.088, 2.362, 18.049], [0.397, 3.223, 22.593], [0.4, 4.591, 21.12], [9.151, 7.176, 22.223], [9.151, 5.703, 20.832], [0.39, 4.894, 19.091], [9.222, 0.861, 18.44], [2.352, 9.022, 13.127], [10.334, 1.124, 13.839], [0.489, 6.693, 11.668], [5.464, 4.872, 16.868], [5.904, 6.912, 13.303], [9.771, 0.014, 15.085], [4.595, 2.43, 15.057], [9.449, 5.966, 11.482], [9.321, 1.21, 16.354], [1.947, 6.905, 14.617], [0.492, 9.151, 15.227], [3.159, 4.534, 14.579], [4.001, 9.382, 13.701], [0.531, 3.86, 16.461], [6.878, 5.977, 14.446], [7.033, 9.84, 13.611], [1.785, 0.507, 12.073], [9.156, 5.628, 13.866]]}, "run_times": ["melt and quench of 2 cells with the learned potential PET-MAD, 64 runs (162 atoms): 2,179 to 6,500 s each on 4 vCPUs (AMD EPYC, Intel Xeon).", "r²SCAN relaxation, 127 runs (162 atoms): 92 to 948 s each on 16 vCPUs (AMD EPYC, Intel Xeon).", "HSE06 single point, 4 runs (162 atoms): 328 to 1,134 s each on 16 vCPUs (AMD EPYC, Intel Xeon)."]}